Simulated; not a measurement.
{"material": "amorphous Si₆₁Mg₂₃B₁₆ oxynitride with 47% N", "nominal_atomic_percent": {"B": 6.76, "Mg": 9.71, "N": 27.16, "O": 30.62, "Si": 25.76}, "how_its_cells_were_made": "The learned potential PET-MAD-S 1.6 cooled 6 melts of about 98 atoms (starting temperature 3600 to 4300 K) at 100 to 120 K/ps, with its pressure corrected to DFT's, to 45% of their starting temperature, and then to 300 K in a few ps. VASP, in r²SCAN+rVV10 without spin, then relaxed each glass's atoms and volume at 0 K. Springs kept the hot anions from pairing. So fast a quench leaves more disorder than a real glass has, and the composition may really crystallise or unmix.", "caution": "Some of these results are doubtful; see the notes after them.", "cell": "Number 5 of 6. One cell's values scatter about the glass's.", "atoms_in_the_cell": {"B": 6, "Mg": 10, "N": 26, "O": 30, "Si": 25}, "structure": {"method": "A learned potential's quench, last relaxed in r²SCAN+rVV10 by our DFT code.", "cubic_cell_side_angstrom": 10.487, "positions_angstrom": {"B": [[7.85, 6.52, 5.81], [7.2, 0.8, 8.11], [10.15, 5.17, 9.13], [5.6, 2.86, 0.38], [2.28, 3.35, 9.94], [5.99, 8.21, 5.38]], "Mg": [[9.55, 2.06, 6.59], [0.71, 7.75, 5.37], [5.44, 0.21, 2.21], [3.72, 1.26, 7.91], [3.67, 5.22, 4.76], [7.99, 3.51, 9.03], [8.89, 8.51, 6.89], [6.22, 2.7, 3.13], [8.93, 7.87, 10.17], [9.18, 7.63, 3.15]], "N": [[2.39, 1.4, 2.07], [10.16, 3.81, 5.19], [9.16, 6.38, 6.2], [10.34, 3.05, 2.46], [1.99, 6.59, 1.45], [3.79, 9.67, 3.48], [1.15, 10.37, 4.17], [2.68, 7.01, 4.17], [3.4, 0.9, 5.81], [0.43, 8.66, 7.32], [8.47, 9.88, 0.03], [5.49, 9.5, 5.74], [1.34, 8.43, 9.95], [6.33, 3.79, 10.23], [6.58, 6.88, 0.12], [2.7, 10.03, 8.31], [5.32, 7.32, 4.51], [2.39, 4.43, 6.18], [4.61, 7.4, 2.03], [0.76, 0.99, 6.68], [0.12, 4.64, 7.82], [2.96, 2.18, 9.7], [2.02, 4.45, 3.39], [9.54, 4.39, 10.14], [4.92, 2.03, 1.16], [5.79, 0.89, 8.06]], "O": [[8.23, 1.53, 8.72], [1.55, 9.19, 1.9], [0.09, 0.26, 9.01], [8.02, 7.65, 8.5], [7.67, 10.15, 7.37], [6.79, 9.06, 1.95], [5.24, 4.68, 3.62], [7.87, 3.49, 3.56], [1.45, 3.48, 0.7], [5.45, 1.14, 3.98], [7.21, 7.8, 5.93], [1.62, 2.35, 4.39], [9.68, 1.84, 0.31], [10.3, 6.57, 9.25], [5.61, 8.58, 8.3], [9.25, 9.93, 2.66], [7.18, 6.62, 2.76], [7.24, 1.07, 1.98], [9.91, 7.63, 1.33], [2.04, 6.59, 7.79], [9.48, 8.98, 4.9], [5.86, 5.89, 8.52], [2.31, 4.44, 9.12], [0.22, 6.59, 3.69], [3.76, 7.84, 10.05], [3.62, 10.25, 0.4], [7.1, 5.53, 5.24], [4.26, 5.39, 0.29], [9.3, 1.36, 4.53], [8.35, 3.67, 7.09]], "Si": [[1.79, 4.96, 7.66], [1.07, 10.22, 7.8], [3.97, 7.91, 3.58], [0.97, 7.93, 1.03], [4.52, 0.16, 4.83], [6.21, 5.9, 3.95], [9.9, 10.34, 4.11], [6.51, 7.37, 8.89], [1.58, 2.89, 2.56], [2.9, 9.22, 9.74], [1.38, 3.89, 4.97], [9.28, 0.65, 9.8], [0.94, 7.57, 8.51], [3.39, 1.39, 0.62], [8.03, 10.25, 1.59], [5.97, 9.84, 7.33], [1.8, 0.97, 5.39], [2.23, 10.29, 2.84], [5.73, 5.37, 10.08], [6.27, 7.52, 1.66], [1.67, 6.15, 3.1], [3.57, 6.79, 0.8], [9.46, 4.74, 6.53], [10.21, 3.31, 0.73], [9.32, 2.97, 3.83]]}}, "density": {"method": "The volume that VASP's r²SCAN+rVV10 gave after the learned potential's quench.", "known_error": "It was 4% from the measured density (root mean square) in 45 oxide glasses and dense films.", "g_per_cm3": 2.67}, "thermal_conductivity": {"method": "Calculated by the harmonic theory of Allen and Feldman, in r²SCAN+rVV10 without spin, by our plane-wave PAW DFT code. That relaxed the cell's atoms again at its volume, to 0.003 eV/Å, and found its force constants by perturbation theory, at 500 eV and Γ. They were interpolated to 4×4×4 wavevectors, with the long-ranged forces of the Born charges. A mode's diffusivity sums its couplings to the others by the heat flux, and we gave that sum's delta function a Gaussian's standard deviation of 1.7 meV, which is four spacings of the lower half of the modes. The modes have Bose–Einstein statistics, and the structure is frozen at every temperature. Anharmonicity, the long free paths of sound waves, any electrons' heat and a film's interfaces are left out.", "known_error": "It usually reads low, and it failed its check on films. For about 55 bulk oxide glasses at room temperature, it gave a median 0.8 of the measured value, and 0.65 to 1.1 for eight in ten. About a quarter of those were measured as diffusivities, which we multiplied by our own heat capacities. For 19 oxide and nitride films the median was 0.8 too, but that range was 0.5 to 1.6, and it predicted the changes between one laboratory's films no better than assuming none. In–Zn and In–Ga–Zn oxides read 0.45 to 0.75, and no oxide of Hf or Zr could be checked. Other temperatures are nearly unchecked, and the cold values can be much lower still, as Si₃N₄'s was at 100 K.", "at_300_k_w_per_m_k": 1.03, "along_x_y_and_z_at_300_k_w_per_m_k": [0.953, 1.03, 1.09], "by_temperature_w_per_m_k": {"100 K": 0.434, "150 K": 0.658, "200 K": 0.821, "250 K": 0.939, "300 K": 1.03, "400 K": 1.14, "500 K": 1.21, "600 K": 1.26}}, "dielectric_response": {"method": "Perturbation theory in r²SCAN+rVV10 by our DFT code, on a shifted 2×2×2 mesh, with the ions' part from the harmonic modes at Γ. One soft mode can dominate that part in a cell.", "known_error": "These weren't themselves checked against measurements. In 356 oxide cells both constants were a median 2% above those of a method in VASP, whose static constant erred by about 25% against measured oxides. That one was 1.6 to 1.8 times too high for five of nine films with much La or Zr, and only 0.4 to 0.6 of the four highest measured constants, those of Nb₂O₅, SrTa₂O₆, LaLuO₃ and a bismuth borate.", "electronic_dielectric_constant": 3.04, "static_dielectric_constant": 9.02, "mean_born_charges_e": {"B": 2.01, "Mg": 2.12, "N": -2.15, "O": -1.84, "Si": 3.11}}, "notes_on_the_results": {"caution": ["In this cell, as last relaxed in r²SCAN+rVV10 by our DFT code, boron has only two neighbours within 2 Å at 1 of 6 sites. The learned potential's fast quench often leaves such atoms, which a real glass needn't have. In r²SCAN+rVV10, cells with them typically have a harmonic mode at 1,800 to 2,100 cm⁻¹, which cells without them lack."]}, "run_times": ["r²SCAN+rVV10 relaxation, perturbation theory with a field and Allen–Feldman sums in our DFT code (97 atoms): 361 s on 16 vCPUs (AMD EPYC)."]}